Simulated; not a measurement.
{"formula": "NaTl2IrCl6", "space_group": "Fm-3m", "property": "electric field gradients and quadrupole couplings", "method": {"name": "r²SCAN+rVV10", "program": "dft", "known_error": "In our tests on 74 crystals, 83 quadrupole couplings of various elements lay typically 10% from the measured ones, and within 25% four times in five, though small ones can be far off."}, "notes": ["The gradients are for atoms at rest. Vzz is the tensor's principal value of largest size. A coupling is the size of eQVzz/h, for the isotope's tabulated quadrupole moment Q (Stone, IAEA, INDC(NDS)-0833, 2021).", "Spin–orbit coupling is left out, which can move the gradients at and beside Tl and Ir. In our tests it moved some heavy elements' by next to nothing, and Bi's in Bi₂Se₃ by over half.", "The remaining notes are on the crystal's structure and ground state.", "In our tests on compounds of Rh, Ir, Pd, Pt or Au with oxygen or a halogen, the gap in r²SCAN+rVV10 was typically 30 to 50% narrower than HSE06's, which may itself be too wide.", "With spin–orbit coupling a gap in r²SCAN+rVV10 is usually too narrow, so it needn't be nearer the real one than the gap without."], "values": {"sites": {"Na": {"Vzz_1e21_V_per_m2": 0.0}, "Tl": {"Vzz_1e21_V_per_m2": 0.0}, "Ir": {"Vzz_1e21_V_per_m2": 0.0}, "Cl": {"Vzz_1e21_V_per_m2": 18.4, "asymmetry": 0.0, "Vzz_axis": "along ⟨100⟩ (towards a neighbouring Ir)", "isotope": "35Cl", "quadrupole_coupling_size_MHz": 36.3, "highest_NQR_line_MHz": 18.2}}}, "structure": {"cell": {"a": 9.962}, "sites": [["Na", "4a", 0, 0, 0], ["Tl", "8c", 0.25, 0.25, 0.25], ["Ir", "4b", 0.5, 0.5, 0.5], ["Cl", "24e", 0.2653, 0, 0]], "relaxed_in": "r²SCAN+rVV10", "starting_structure": "a calculated one from the Alexandria database"}, "ground_state": {"method": "r²SCAN+rVV10", "program": "dft", "energy_above_hull_meV_per_atom": 22, "magnetic_order": "none"}, "notes_on_the_results": {"notes": ["Among the atoms of Cl, Vzz lies along 3 different directions.", "By Löwdin's projections, Cl's p orbital along the axis of Vzz holds 1.63 electrons, and the two across it 1.91 each on average. These counts move charge from anions to cations, so they compare only between sites with like neighbours, and to about 0.03 electron. In our tests such counts followed large changes of a gradient, but not always those of about 10%."]}, "run_times": {"this_property": ["r²SCAN+rVV10 single point with electric field gradients (10 atoms, 6×6×6 k-mesh): 18 s on 4 vCPUs (Intel Xeon).", "r²SCAN+rVV10 single point (10 atoms, 6×6×6 k-mesh): 26 s on 4 vCPUs (Intel Xeon).", "Together these used 2.9 vCPU-minutes."]}}